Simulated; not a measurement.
{"formula": "Cs3Ag2CaCl9", "space_group": "P-3m1", "property": "optical response and colour of a metal", "method": {"name": "r²SCAN+rVV10", "program": "dft", "known_error": "In our tests on 21 metals, its reflectance near 633 nm missed the measured one by 4 percentage points in the median, but by 19 to 28 in copper, TiN and AuAl₂, and in an earlier test by 38 in VN."}, "notes": ["The spectrum is that of independent particles, without local fields or spin–orbit coupling. The free electrons' damping isn't calculated, but taken as 0.1 eV. The transitions between bands are smeared by 0.1 eV, and their lifetimes, which would smooth peaks and dips, are left out.", "A reflectance is a flat surface's at normal incidence, and the colour is that of its mirror reflection in daylight. They and ε are means over polarisations. The film is free-standing and has that mean ε, and the sunlight is AM1.5G. The sphere is far smaller than the wavelength, and a value for a range is a mean over photon energy. The dip is the lowest clear local minimum from 390 to 750 nm, and its place is only rough.", "The lowest plasmon is taken as the first energy at which ε₁ rises through zero with an ε₂ under 2, or under 5 if that zero is sharp. The strongest peak of energy loss can lie far higher."], "caution": "The crystal's structure or ground state is in some doubt; see the notes after the results.", "structure": {"cell": {"a": 7.335, "c": 9.027}, "sites": [["Cs", "1a", 0, 0, 0], ["Cs", "2d", "1/3", "2/3", 0.3348], ["Ag", "2d", "1/3", "2/3", 0.8441], ["Ca", "1b", 0, 0, 0.5], ["Cl", "3e", 0.5, 0, 0], ["Cl", "6i", 0.1701, 0.8299, 0.6748]], "relaxed_in": "r²SCAN+rVV10", "starting_structure": "a calculated one from the Alexandria database"}, "values": {"unscreened_plasma_energy_of_free_electrons_eV": 0.93, "least_unscreened_plasma_energy_over_polarisations_eV": 0.6, "polarisation_of_plasmon_and_onset": "across c", "lowest_plasmon_eV": 1.6, "interband_onset_eV": null, "width_of_clear_window_above_plasmon_eV": 0.03, "reflectance_percent": {"450 nm": 2, "550 nm": 12, "633 nm": 13, "650 nm": 10}, "permittivity_at_633_nm": {"ε1": 1.3, "ε2": 2.2}, "dip_in_reflectance": {"wavelength_nm": 500, "reflectance_percent": 0}, "interband_ε2": {"0.5 eV": 20, "0.75 eV": 5.3, "1 eV": 11, "1.25 eV": 4.9, "1.5 eV": 1.5, "2 eV": 2.5, "3 eV": 0.02, "5 eV": 0.04}, "colour_CIELAB": {"L*": 40, "a*": 12, "b*": 40, "C*": 42}, "sunlight_absorbed_by_an_opaque_piece_percent": 74, "daylight_through_a_10_nm_film_percent": 90, "width_of_hyperbolic_range_eV": 0.09, "absorption_of_a_small_sphere_in_water_um2_per_um3": {"400 to 700 nm": 7.3, "700 to 1350 nm": 22}, "mean_interband_ε2_from_800_to_2500_nm": 7.4}, "ground_state": {"method": "r²SCAN+rVV10", "program": "dft", "energy_above_hull_meV_per_atom": 40, "magnetic_order": "none"}, "notes_on_the_results": {"notes": ["The free electrons' plasma energy is 0.93 eV (1.1 across c and 0.6 along c). The plasmon is given for light polarised across c, where the crystal conducts best. That polarisation's ε₁ first rises through zero at 0.12 eV, but with an ε₂ of 61 that is too damped to count as a plasmon. The lowest zero that is sharp, or has little loss, is the plasmon at 1.60 eV. By axis, the lowest plasmons are: 1.60 eV (a zero at 0.12 eV is too damped) across c and 1.54 eV (a zero at 0.18 eV is too damped) along c.", "Up to 8 eV, the mean ε₂ of the transitions between bands has local peaks of 11 at 1.0 eV, 2.5 at 2.0 eV, 0.23 at 3.8 eV and 3.8 at 7.6 eV. For light polarised across c, the ε₂ of the transitions between bands is already over 1 at 0.3 eV, the lowest energy that is looked at, so no onset is given. But it falls under 1 higher up. Counting only energies below 5 eV, it stays there longest from 2.14 eV, and that stretch ends at 6.65 eV. It stays under 1 from the plasmon up to 1.63 eV, which is a clear window of 0.03 eV, less than the transitions are smeared by.", "At 633 nm, depending on the polarisation, it reflects 10% across c and 17% along c, a contrast of 6 points by the unrounded values.", "Between 0.5 and 5 eV, a small sphere of it in water absorbs with its most prominent peak at 1.35 eV, where its cross-section for each volume is 52 μm² per μm³ and ε is −2.7 + 1.8i for the polarisation that absorbs most. The sphere's plasmon needs ε₁ near −3.5 and a small ε₂.", "From 0.71 eV to 0.80 eV the crystal is hyperbolic: ε₁ is negative for one polarisation and positive for another, and in both larger in size than ε₂. The loss matters least at 0.76 eV, where ε is −8.3 + 6.8i across c and 8.9 + 1.5i along c. Its lower end is set by the negative ε₁, and just beyond it ε is −11 + 11i across c. Its upper end is set by the negative ε₁, and just beyond it ε is −4.9 + 5.2i across c.", "The remaining notes are on the crystal's structure and ground state.", "The ground state's Fermi level lies about 0.2 eV below a gap of about 4.1 eV, with 2 holes between them for every 15 atoms.", "By the formula's charges, there are holes on its Ag or its anions, which r²SCAN+rVV10 may spread too far. So the real crystal may have moments or a gap, as most other salts with such holes do in our calculations."]}, "run_times": {"this_property": ["r²SCAN+rVV10 single point with independent-particle optics (15 atoms, 144 k-points, 190 bands, k·p interpolation between the k-points): 49 s on 16 vCPUs (Intel Xeon)."]}}